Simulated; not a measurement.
{"material": "amorphous La₀.₈Y₀.₂O₁.₀₉N₀.₂₇ on InAs", "family": "amorphous insulators on silicon, germanium and other cubic channels", "design": {"channel": "InAs", "host": "La", "guest": "Y", "share": 0.2, "nitrogen": 0.2}, "what": "one cell of amorphous La₀.₈Y₀.₂O₁.₀₉N₀.₂₇", "formula": "La31Y8N11O42", "method": "Quenched from the melt with the learned potential PET-MAD, which also gave the vibrations, and relaxed with its cell in r²SCAN (our DFT code). The gap with vibrations is from one snapshot, so its difference from the gap at rest is noisy. A gap is at Γ. It passes over one filled level for every 20 anions, and up to as many empty ones that are spread over fewer than ten atoms. The optical permittivity is from r²SCAN in VASP.", "check_against_measurements": {"summary": "This method failed its check, against internal photoemission from one group on 12 channels and photoemission from seven groups on silicon. Between channels, a change in the insulator's conduction edge over the channel's valence edge was 0.68 eV off (root mean square), where 0.5 was allowed and predicting no change gives 0.70. A change of insulator was 0.69 eV off for electrons, against 0.64, and 0.87 for holes, against 0.92. Without silica, both were about twice as far off as predicting no change. Against internal photoemission, the conduction edges of insulators other than silica lay 0.5 eV too low on silicon, on average, and 0.5 eV too high on germanium. Barriers for holes were 0.7 eV too high on average, and Al₂O₃'s and HfO₂'s on silicon 0.9 to 2.3 eV too high. Nine of the alloy channels weren't compared, SiGe among them. The channel's gap, which the barrier for electrons subtracts, is unchecked, as are the density, the permittivity and the bonds.", "properties": {}}, "caveats": ["By our own rule, a cell is partly crystallised if its cations' strongest Bragg peak is over half a perfect crystal's. Glassy ones have 0.15 to 0.4 of it, and some lie between.", "The hybrid's gaps of these glasses can miss those of real films by about 2 eV either way. Silica's is 9.9 eV against a measured 8.9 (Afanas'ev and Stesmans, 2000)."], "quench_ps": 13.8, "partly_crystallised": false, "density_g_cm3": 5.755, "optical_permittivity_zz": 4.653, "gap_ev": {"r2scan": 2.611, "hse06": 3.366, "dielectric_dependent_pbe0": 3.832, "dielectric_dependent_pbe0_with_vibrations": 3.569}, "cations": {"La": {"anions_around": 5.871, "median_bond_angstrom": 2.472}, "Y": {"anions_around": 5.0, "median_bond_angstrom": 2.273}}, "largest_force_left_ev_angstrom": 0.172, "structure_from_learned_potential": {"lattice_angstrom": [[11.755, 0.0, 0.0], [0.0, 11.755, 0.0], [0.0, 0.0, 11.755]], "sites_fractional": [["O", 0.7579, 0.1807, 0.1776], ["La", 0.8085, 0.8175, 0.5188], ["O", 0.2205, 0.8172, 0.0018], ["O", 0.8552, 0.5429, 0.8013], ["O", 0.7392, 0.99, 0.4437], ["O", 0.3029, 0.0075, 0.136], ["O", 0.6411, 0.7251, 0.5377], ["La", 0.1035, 0.5073, 0.0788], ["La", 0.8439, 0.7021, 0.9232], ["La", 0.5924, 0.6956, 0.0906], ["N", 0.8828, 0.6099, 0.532], ["N", 0.5139, 0.5444, 0.6443], ["Y", 0.7101, 0.5871, 0.675], ["La", 0.0643, 0.853, 0.1065], ["O", 0.9971, 0.7453, 0.7852], ["N", 0.5112, 0.1689, 0.4814], ["O", 0.2918, 0.4664, 0.9897], ["La", 0.2893, 0.5249, 0.3168], ["O", 0.7872, 0.2583, 0.9474], ["La", 0.9877, 0.9493, 0.7546], ["Y", 0.2491, 0.1849, 0.1528], ["O", 0.2709, 0.1098, 0.5494], ["O", 0.3983, 0.7208, 0.7963], ["N", 0.4727, 0.0519, 0.9016], ["O", 0.4985, 0.9463, 0.6478], ["La", 0.0395, 0.3444, 0.3148], ["N", 0.0962, 0.5654, 0.2761], ["O", 0.9504, 0.0165, 0.184], ["La", 0.3277, 0.2314, 0.4092], ["O", 0.1824, 0.3681, 0.4771], ["La", 0.7589, 0.9461, 0.2238], ["La", 0.9483, 0.149, 0.0372], ["La", 0.5771, 0.2343, 0.8942], ["N", 0.4491, 0.222, 0.1554], ["O", 0.6641, 0.7178, 0.8093], ["N", 0.9319, 0.2538, 0.4693], ["La", 0.7751, 0.3795, 0.1058], ["O", 0.1583, 0.1901, 0.997], ["La", 0.8686, 0.3394, 0.789], ["O", 0.9793, 0.3465, 0.0981], ["O", 0.2404, 0.1448, 0.7707], ["La", 0.3366, 0.8442, 0.2594], ["O", 0.4786, 0.8415, 0.1218], ["O", 0.9327, 0.1503, 0.7233], ["La", 0.0841, 0.2142, 0.598], ["O", 0.632, 0.1418, 0.7274], ["La", 0.2088, 0.7214, 0.8355], ["O", 0.9014, 0.8252, 0.3342], ["O", 0.8608, 0.4484, 0.2806], ["O", 0.0264, 0.9824, 0.9486], ["O", 0.4115, 0.4084, 0.4358], ["La", 0.569, 0.5801, 0.3889], ["La", 0.7834, 0.1273, 0.5934], ["O", 0.1711, 0.6765, 0.5779], ["O", 0.4622, 0.5591, 0.2084], ["O", 0.0608, 0.3707, 0.7309], ["N", 0.9934, 0.6734, 0.0629], ["La", 0.6181, 0.9287, 0.8022], ["Y", 0.4821, 0.0275, 0.0956], ["N", 0.1522, 0.8727, 0.3369], ["O", 0.1423, 0.1616, 0.3079], ["La", 0.2301, 0.3268, 0.8447], ["Y", 0.8246, 0.4177, 0.4702], ["La", 0.5561, 0.3449, 0.5909], ["N", 0.4299, 0.3131, 0.7648], ["La", 0.0608, 0.7054, 0.4123], ["Y", 0.0292, 0.0156, 0.3551], ["O", 0.6732, 0.7055, 0.2692], ["La", 0.2974, 0.5068, 0.5822], ["N", 0.7445, 0.3868, 0.6431], ["La", 0.4585, 0.746, 0.6109], ["La", 0.2482, 0.0101, 0.9158], ["Y", 0.4244, 0.4063, 0.104], ["O", 0.2498, 0.5235, 0.7658], ["La", 0.8656, 0.6388, 0.229], ["O", 0.3832, 0.6509, 0.4393], ["O", 0.0329, 0.9863, 0.5464], ["O", 0.6524, 0.3982, 0.3988], ["O", 0.5642, 0.4249, 0.9849], ["O", 0.2451, 0.3671, 0.2099], ["La", 0.0149, 0.5749, 0.6816], ["O", 0.7622, 0.5771, 0.0719], ["O", 0.1937, 0.8998, 0.7486], ["O", 0.7392, 0.8438, 0.0529], ["La", 0.2242, 0.9185, 0.5486], ["La", 0.4548, 0.5291, 0.835], ["La", 0.6047, 0.2206, 0.2943], ["O", 0.3922, 0.8908, 0.4365], ["Y", 0.4131, 0.1223, 0.6933], ["O", 0.7939, 0.9366, 0.6895], ["O", 0.5746, 0.0176, 0.2679], ["Y", 0.5471, 0.9895, 0.4583]]}, "structure_after_r2scan": {"lattice_angstrom": [[12.766, 0.964, 0.26], [0.964, 11.023, -0.255], [0.26, -0.255, 12.074]], "sites_fractional": [["O", 0.7161, 0.2219, 0.1727], ["La", 0.743, 0.8009, 0.5513], ["O", 0.2189, 0.771, 0.0497], ["O", 0.8477, 0.5363, 0.8078], ["O", 0.743, 0.1305, 0.3962], ["O", 0.3399, 0.0143, 0.0621], ["O", 0.5679, 0.795, 0.5076], ["La", 0.1078, 0.4836, 0.0895], ["La", 0.87, 0.6968, 0.9416], ["La", 0.588, 0.6302, 0.1039], ["N", 0.8285, 0.5936, 0.5495], ["N", 0.5454, 0.5244, 0.6878], ["Y", 0.7173, 0.5601, 0.6972], ["La", 0.0533, 0.802, 0.1399], ["O", 0.9791, 0.743, 0.7733], ["N", 0.4882, 0.1472, 0.4857], ["O", 0.2969, 0.4038, 0.9963], ["La", 0.2344, 0.5882, 0.3396], ["O", 0.8458, 0.2368, 0.97], ["La", 0.0134, 0.934, 0.7275], ["Y", 0.2723, 0.1987, 0.1169], ["O", 0.2629, 0.0954, 0.5167], ["O", 0.3592, 0.6562, 0.8179], ["N", 0.6333, 0.0304, 0.9715], ["O", 0.4392, 0.9754, 0.7482], ["La", 0.0521, 0.3709, 0.3288], ["N", 0.053, 0.6184, 0.261], ["O", 0.9804, 0.0269, 0.1952], ["La", 0.3231, 0.2461, 0.3897], ["O", 0.1752, 0.3698, 0.4851], ["La", 0.7891, 0.0051, 0.2303], ["La", 0.0109, 0.1281, 0.0277], ["La", 0.6504, 0.2288, 0.9827], ["N", 0.4411, 0.222, 0.1772], ["O", 0.6519, 0.7606, 0.7291], ["N", 0.9751, 0.2363, 0.4384], ["La", 0.8211, 0.3722, 0.1374], ["O", 0.1724, 0.1859, 0.9735], ["La", 0.8747, 0.3153, 0.7921], ["O", 0.0046, 0.3271, 0.1278], ["O", 0.2285, 0.146, 0.7462], ["La", 0.3293, 0.8352, 0.179], ["O", 0.5027, 0.8153, 0.0987], ["O", 0.9588, 0.1387, 0.7027], ["La", 0.1004, 0.2085, 0.5912], ["O", 0.6038, 0.2126, 0.7913], ["La", 0.1727, 0.7128, 0.8663], ["O", 0.8349, 0.8478, 0.3759], ["O", 0.8684, 0.4572, 0.3008], ["O", 0.075, 0.9572, 0.9135], ["O", 0.3882, 0.4404, 0.4165], ["La", 0.5166, 0.599, 0.4075], ["La", 0.8479, 0.1148, 0.5436], ["O", 0.1333, 0.6458, 0.5187], ["O", 0.41, 0.6061, 0.2262], ["O", 0.04, 0.3618, 0.7328], ["N", 0.0379, 0.6397, 0.9905], ["La", 0.6255, 0.9912, 0.7871], ["Y", 0.5149, 0.0118, 0.1044], ["N", 0.157, 0.844, 0.3203], ["O", 0.1821, 0.1683, 0.2697], ["La", 0.2043, 0.3405, 0.8311], ["Y", 0.8064, 0.4089, 0.4642], ["La", 0.5857, 0.3154, 0.6157], ["N", 0.3636, 0.3379, 0.7118], ["La", 0.0138, 0.7757, 0.428], ["Y", 0.074, 0.0551, 0.3386], ["O", 0.6444, 0.644, 0.2773], ["La", 0.2965, 0.5114, 0.6001], ["N", 0.7673, 0.3375, 0.6338], ["La", 0.4671, 0.7452, 0.6905], ["La", 0.2605, 0.9955, 0.8685], ["Y", 0.4004, 0.4211, 0.1362], ["O", 0.1729, 0.5381, 0.7501], ["La", 0.8256, 0.6661, 0.2556], ["O", 0.3651, 0.6906, 0.5305], ["O", 0.0429, 0.9715, 0.5157], ["O", 0.6363, 0.4114, 0.4286], ["O", 0.5383, 0.4403, 0.0226], ["O", 0.2398, 0.4077, 0.228], ["La", 0.003, 0.5621, 0.6684], ["O", 0.7802, 0.5745, 0.076], ["O", 0.2011, 0.8726, 0.7138], ["O", 0.8589, 0.8147, 0.1246], ["La", 0.25, 0.8793, 0.5039], ["La", 0.4449, 0.4638, 0.8442], ["La", 0.5886, 0.2361, 0.325], ["O", 0.3816, 0.8979, 0.3561], ["Y", 0.3805, 0.1369, 0.6474], ["O", 0.7948, 0.9608, 0.6572], ["O", 0.6047, 0.0032, 0.2583], ["Y", 0.5217, 0.9533, 0.4056]]}, "run_times": ["r²SCAN and HSE06 on the channel's crystal in our DFT code (8 atoms): 52 s on 16 vCPUs (AMD EPYC).", "melt, quench and vibrations of the glass with PET-MAD, 6 runs (92 atoms): 670 to 2,050 s each on 4 vCPUs (AMD EPYC, Intel Xeon).", "r²SCAN relaxation of the glass in our DFT code, 6 runs (92 atoms): 387 to 1,083 s each on 16 vCPUs (AMD EPYC, Intel Xeon).", "levels of the glass in our DFT code, once with HSE06 and twice with dielectric-dependent PBE0, 6 runs (92 atoms): 293 to 588 s each on 16 vCPUs (AMD EPYC, Intel Xeon).", "melt and quench of the insulator on the channel with PET-MAD, 10 runs (241 atoms): 546 to 1,557 s each on 16 vCPUs (AMD EPYC, Intel Xeon).", "r²SCAN relaxation of the stack in our DFT code, 10 runs (241 atoms): 562 to 1,606 s each on 16 vCPUs (AMD EPYC, Intel Xeon)."]}